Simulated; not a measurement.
{"formula": "K2(H2O2)(C2O4)", "space_group": "C2/c", "property": "effective masses", "method": {"name": "r²SCAN without spin–orbit coupling or phonons, as the bare bands' conductivity masses, averaged over each edge's carriers at 300 K", "program": "The DFT code and BoltzTraP2 26.3.1"}, "notes": ["A carrier's mass is the harmonic mean over directions.", "The distance to the next band is the least at one k-point, among the states within 0.1 eV of the edge.", "Values are capped at 50 mₑ. A heavier mass is only rough, and the interpolation's noise can make it far too light.", "Coordinates of k are in the reciprocal axes of the conventional cell.", "The remaining notes are on the crystal's structure and ground state.", "A real form can lie above another if it is made at high pressure or temperature. DFT can also misrank two forms, as r²SCAN puts rutile above anatase, and hcp Co above bcc.", "The gap in r²SCAN is typically 20 to 30% too narrow, by our tests."], "caution": "Some of these results are doubtful; see the notes after them.", "structure": {"cell": {"a": 8.812, "b": 6.547, "c": 10.816, "beta": 107.67}, "sites": [["K", "8f", 0.1392, 0.1559, 0.136], ["H", "8f", 0.0156, 0.4054, 0.6452], ["C", "8f", 0.2251, 0.3177, 0.5505], ["O", "8f", 0.0471, 0.4946, 0.318], ["O", "8f", 0.1097, 0.2509, 0.5855], ["O", "8f", 0.1987, 0.0221, 0.4101]], "relaxed_in": "r²SCAN", "starting_structure": "a calculated one from the Materials Project"}, "values": {"electron_mass_mₑ": 8.2, "electron_masses_by_direction_mₑ": {"at 17° from a": 5.3, "at 17° from the normal to the ab plane": 11, "along b": 12}, "electron_density_of_states_mass_mₑ": 12, "effective_density_of_conduction_states_at_300_K_per_cm3": 1.1e+21, "conduction_bottom_at": "near k = (0.14, 0.03, 0.25)", "distance_to_the_next_conduction_band_eV": 0.0, "hole_mass_mₑ": 18, "hole_masses_by_direction_mₑ": {"along a": 11, "along b": 17, "normal to the ab plane": "over 50"}, "hole_density_of_states_mass_mₑ": 22, "effective_density_of_valence_states_at_300_K_per_cm3": 2.6e+21, "valence_top_at": "Γ", "distance_to_the_next_valence_band_eV": 0.0}, "ground_state": {"method": "r²SCAN", "program": "dft", "energy_above_hull_meV_per_atom": 317, "magnetic_order": "none"}, "notes_on_the_results": {"notes": ["Holes, whose edge lies at Γ: 11.4 mₑ along a, 17.3 along b and 60 normal to the ab plane, with a harmonic mean of 18.5. Their density-of-states mass, with all bands and valleys, is 22.3 mₑ. At the edge's own wavevector, the next band lies 0.05 eV lower. Among the states within 0.1 eV of the edge, that vertical distance falls to zero.", "HSE06 puts the conduction bottom at zone-boundary point k = (0.5, 0.5, −0.5), so the electrons' masses may differ from these.", "HSE06 puts the valence top at zone-boundary point k = (1, 0, 0), so the holes' masses may differ from these.", "The remaining notes are on the crystal's structure and ground state.", "The crystal lies 317 meV per atom above another structure of this formula, a measured one (COD 9010243) in space group P2_1/c."], "on_the_method": {"known_error": "We have no test on bands as narrow as its electrons' and holes', whose masses depend strongly on the functional, and whose real carriers often hop as small polarons."}}, "run_times": {"this_property": ["r²SCAN single point with band energies, 5 runs (24 atoms, 36 k-points): from 5 s (bands at 57 k-points) to 2.1 min (bands at 289 k-points) on 16 vCPUs, summing to 3.8 min.", "r²SCAN single point with band energies (24 atoms, 36 k-points, bands at 1 k-point): 14 s on 4 vCPUs (Intel Xeon).", "BoltzTraP2, band interpolation and Boltzmann transport (24 atoms, 6 bands, 406 irreducible k-points): 4 s on 4 vCPUs (Intel Xeon).", "Together these used 63 vCPU-minutes."]}}